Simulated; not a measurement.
{"formula": "Nb2PdS6", "space_group": "C2/m", "property": "band gap", "method": {"name": "HSE06, without phonons or spin–orbit coupling", "program": "dft", "known_error": "In our tests HSE06 closed several narrow gaps, of up to 0.3 eV, and an optical one of 0.75 eV. A zero can also be false where the real crystal has a lower symmetry."}, "notes": ["The calculation keeps the crystal's symmetry, so it could miss a gap that needs orbitals or charges to order, or atoms to pair."], "values": {"band_gap_eV": 0.0}, "structure": {"cell": {"a": 11.884, "b": 3.28, "c": 9.978, "beta": 115.81}, "sites": [["Pd", "2a", 0, 0, 0], ["Nb", "4i", 0.3158, 0, 0.7076], ["S", "4i", 0.0114, 0, 0.2402], ["S", "4i", 0.2174, 0, 0.1264], ["S", "4i", 0.34, 0, 0.4596]], "relaxed_in": "r²SCAN+rVV10", "starting_structure": "a calculated one from the Materials Project"}, "ground_state": {"method": "r²SCAN+rVV10", "program": "dft", "energy_above_hull_meV_per_atom": 0, "band_gap_eV": 0.0, "magnetic_order": "none"}, "notes_on_the_results": {"notes": ["The bands touch, cross or nearly do, so any gap is under 0.05 eV.", "The band edges aren't followed once the gap has closed, so how far the bands overlap or have crossed is unknown."]}, "run_times": {"this_property": ["HSE06 single point with band energies (9 atoms, 108 k-points, bands at 6 k-points): 80 s on 16 vCPUs (AMD EPYC).", "HSE06 single point (9 atoms, 108 k-points): 32 s on 16 vCPUs (AMD EPYC).", "Together these used 30 vCPU-minutes."]}}